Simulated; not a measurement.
{"formula": "Mg2ZnMoN4", "space_group": "I-42m", "property": "band gap under pressure", "method": {"name": "r²SCAN, from cells of slightly less and more volume with the shape and atoms relaxed, at 0 K", "program": "dft", "known_error": "In our tests of r²SCAN on nine mostly stiff crystals without moments, the gap's dE/d ln V was on average 1.0 eV from the measured one and its dE/dP 7 meV per GPa, though a soft crystal's error per GPa can be many times that."}, "notes": ["The remaining notes are on the crystal's structure and ground state.", "The gap in r²SCAN is typically 20 to 30% too narrow, by our tests."], "structure": {"cell": {"a": 4.641, "c": 9.326}, "sites": [["Mg", "4d", 0, 0.5, 0.25], ["Zn", "2a", 0, 0, 0], ["Mo", "2b", 0, 0, 0.5], ["N", "8i", 0.2316, 0.2316, 0.3846]], "relaxed_in": "r²SCAN", "starting_structure": "a calculated one from the Alexandria database"}, "values": {"gap_slope_with_pressure_meV_per_GPa": 12.2, "gap_slope_with_log_volume_eV": -1.7, "least_direct_gap_slope_with_log_volume_eV": -1.8, "hydrostatic_bulk_modulus_GPa": 140}, "ground_state": {"method": "r²SCAN", "program": "dft", "energy_above_hull_meV_per_atom": 34, "band_gap_eV": 1.96, "magnetic_order": "none"}, "notes_on_the_results": {"notes": ["With 2% less and more volume (steps of 0.02 in ln V), and the shape and atoms relaxed, the pressure changes by +2.92 and −2.68 GPa, which is a bulk modulus of 140 GPa. Each 1% of volume changes a by 0.35% and c by 0.30%.", "The r²SCAN gap changes by +33 meV when squeezed and by −35 meV when stretched, so dE/d ln V is −1.70 eV and dE/dP is 12.2 meV per GPa.", "The least direct gap changes by +36 meV when squeezed and by −36 meV when stretched, so its dE/d ln V is −1.80 eV and its dE/dP is 12.8 meV per GPa."]}, "run_times": {"this_property": ["r²SCAN relaxation in a fixed cell, 5 runs (8 atoms, 400 k-points): from 15 s (1 step) to 32 s (4 steps) on 4 vCPUs (Intel Xeon), summing to 1.9 min.", "r²SCAN single point with band energies, 3 runs (8 atoms, 5×5×5 k-mesh, bands at 40 k-points): 5 to 6 s each on 4 vCPUs (AMD EPYC), summing to 17 s.", "Together these used 8.7 vCPU-minutes."]}}